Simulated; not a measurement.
{"film": "CoSi2", "face": "CoSi₂(110)", "precursor": "Co(acac)3", "co_reactants": ["SiH2Cl2"], "abbreviations": {"Hacac": "acetylacetone (enol), C5H8O2", "acac": "acetylacetonate, C5H7O2"}, "about": "A calculated cycle of thermal atomic layer deposition (ALD), in growth on one face of the film itself, so it says nothing of nucleation on another material. Its values are calculated, and use a measurement only where they say so. The precursor and the process may never have been tried, and volatility wasn't calculated. * marks an adsorbed species, (g) a gas and (s) a solid. Formulas show which atoms are joined, and no multiple bonds.", "caveat": "In rev-vdW-DF2's tests of this slab with Cl, CO and an adatom, a finer k-mesh than the energies' moved an energy of adsorption by up to 0.03 eV (1.8%), a wider cell (where the site was the same) by 0.02 eV (1.3%), and more held layers by 0.03 eV (1.8%), where the percentages are of those energies' mean size.", "series": ["Thermal ALD on CoSi₂(110) with SiH2Cl2, in which the metal's precursor changes", "Thermal ALD on CoSi₂(110) from Co(acac)3, in which the co-reactant changes", "Thermal ALD from Co(acac)3 and SiH2Cl2, in which the film or its face changes"], "conditions": "Co(acac)3 at 10 Pa for 2 s, then SiH2Cl2 at 100 Pa for 10 s, each followed by 5 s in vacuum.", "method": {"slab": "The slab was cut from the crystal at rev-vdW-DF2's lattice (a = 5.349 Å), and is 7.6 Å thick, with its lowest 60% of atoms held and Co and Si outermost. In rev-vdW-DF2 its surface energy is 16% above that of the lowest face that was tried, (111), at chemical potentials midway between those of the film's equilibria with its two neighbouring solids.", "dft": "Plane-wave PAW DFT in our DFT code. Each adsorbed fragment and each step was calculated alone on a slab about 11 to 14 Å wide. Learned potentials proposed poses and paths, and rev-vdW-DF2 gave the structures and the adsorbates' harmonic vibrations. r²SCAN+rVV10, optB88-vdW and RPBE are single points on those. optB88-vdW is close kin to rev-vdW-DF2, so their agreement shows little. RPBE has no dispersion, and can leave a molecule unbound on those structures, which acts as a false barrier to its landing, so its kinetics means little for bulky precursors.", "network": "The steps were listed by rule: the loss of each ligand, the scissions of small fragments, chosen transfers of H and of ligands, and the ways to volatile products. A step outside that list may be faster. A metal complex or silane that any of our cycles doses is taken only in the pose in which it lands, even where a step makes it on the face. Some have a form that is lower by 0.2 to about 2 eV, so such a step can be far too slow. A larger ligand breaks down only by the one or two routes that a rough search with the learned potential PET-MAD found easiest, and takes H in one order. That choice matters: for one Ru precursor, adding other cycles' carbon fragments cut the growth 7 to 600 times, and the precursor's own deposition thousands of times.", "rates": "Harmonic transition-state theory, on the adsorbates' own modes less a saddle's lowest, with those under 50 cm⁻¹ raised to that, and ideal gases with their full entropy. There's no tunnelling, and equivalent paths count once. Diffusion and a molecule's landing in its adsorbed state are assumed to have no barrier. An atom joins or leaves a solid, with no barrier, as a bare adatom. On a flat face a lone one usually lies well above the solid, so the last ligand may leave more easily at a real step or island. A metal atom can also do so with one of the face's O, as at a kink, and in a further run with one halogen. Either can give etching, which may or may not be real. Where DFT's layers of a compound film's own elements, or of Al or Zn, gather into islands, atoms also pass straight between those and the solids, which can speed etching as well as growth, though a step's values are a lone adatom's. Other atoms first have to leave theirs.", "simulation": "Our own mean-field rate equations, with 15 sites a nm² and nothing fitted to measurements, ran from the clean face for up to 100 cycles. Residues can go on building up for thousands, so even a growth that isn't marked as still changing may later fall, or stop. By-products never return, one with a metal, Si or B but no C or H leaves no faster than its vapour pressure in that functional allows (where it isn't also a reactant, and the calculated solids and 100 Pa of O2 can make it up; RPBE's is often many powers of ten above the others', and can give false etching), and the face keeps its structure. In a cycle, residues stay on top and block the face, and a solid that their chemical potentials favour is only noted. The precursor was also run by itself, on the steps that all its cycles on this face share, and once more with its metal's carbides, nitrides, oxides and phosphides free to grow and one atomic layer of the film within reach. Any carbon of its own can also become graphite, with no barrier, in a third such run, and in no other. In those three its own O, and its N except on a nitride, are crowded as its other fragments are. No other solid has a surface of its own, so the model can miss the growth of an oxide that ends a real window. The cycles ended sooner only where they repeated exactly, or were very slow to integrate. Any others are marked as still changing if their deposit varied by over 5% plus 0.005 atoms a nm² in the last 30, unless they swing. A swing's mean can depend on the time steps. The metal and each calculated compound of the film's two elements can grow, with no barrier to nucleation or to mixing, though a bare metal atom reaches a compound only through its pure solid, and one atomic layer of the earlier film can react in each cycle, or in the whole of a reactant's run by itself. Many windows rest on that depth. Si or B that nothing takes up stays adsorbed, so its dose limits itself by assumption. Bare foreign adatoms that are under 1e-20 a site name no solid, unless the face also holds islands of them, or bare carbon chains.", "crowding": "A fragment's binding weakens as in DFT's layers of it, or of one with the same two or more atoms other than H, and steeply beyond the densest, which a small cell can make too sharp for a large ligand. Any other, and NH3, is raised by the layer's spreading pressure times its van der Waals footprint, and if it's volatile by at most its binding. Any attraction in DFT's layers is left out, unless single atoms gather into islands. A gas with a calculated vapour pressure counts as volatile above 1e-4 Pa, a sharp switch that can itself start or stop the growth. Only this cycle's own layers lend their curves, so another cycle on this face may crowd the same fragment differently. A molecule that may lie on top of the layer takes almost no room, so one that evaporates slowly can pile up past a layer. A metal complex's saddle is raised as its reactants are, and any other by the mean of its two sides. There are no hydrogen bonds between unlike species, so NH3 and H2O are hindered too much. In 5678 of our rev-vdW-DF2 calculations of a fragment or a saddle in a layer of another, made after this rule was chosen, the mean rise was 0.52 eV, and 0.80 eV by this rule, whose mean error was 0.50 eV (77% of the rises' mean size). 40% of those layers were of O, CO, Cl or F, and 75% on pure metals. A full layer can jam, since a step's products need their whole size in it, which can give a false lack of growth. Growth can be very sensitive to those sizes: making one residue 7% smaller cut one cycle's a hundredfold, and giving fragments that differ only in H their own sizes, in place of one, moved some onsets by over 200 K, in several functionals alike. The model also assumes that H crowds only H, that bare metal atoms crowd only each other, that a co-reactant's own O, N, halogen, Si, B, Al or Zn species crowd only each other (but for O beside a halide or oxide precursor), and that all the rest crowd each other. In DFT's layers those groups do crowd each other. The assumption stands in for a real layer's defects and for reactions on top of it, so the groups' amounts can add up to more than a real face holds. One further run has a single group. Where a layer was calculated in two cells, and its lone fragment binds more strongly in the wider one than in the narrower, that gain is left out, as is any smaller repulsion."}, "checks_against_measurements": ["This model missed our pass mark against published processes (70% of each outcome right, and temperatures within 50 K, better than guessing their median and 75% in order). So did an earlier version, whose cases guided its changes. It ran at its own doses, on flat faces, and is fitted to no case, but wasn't built blind to any. Growth counted, self-limited or not, at any temperature that the paper tried, unless one foreign solid stayed favoured. The figures are rev-vdW-DF2's. Its new cases are too few for a pass. Of 6 processes that grew the metal, it grew it in 3, but all of those are just old cases with one more dose. In 6 that grew an oxide or a nitride, it grew no metal, but nothing else either. For 7 precursors, its temperatures of decomposition were a mean 219 K from the published ones (42% of the absolute temperature; +162 K with its sign), or 120 K (23%; +40 K) if their carbon can become graphite, against 85 K for guessing their median. Many of the published ones are only upper bounds, and one is disputed. On the old cases, which are no test of the changes, it grew the metal in 19 of the 24 that did (RPBE in 4, and rev-vdW-DF2 in 2 if every adsorbate crowds every other), and wrongly in 3 of the 11 that didn't. It was off by 78 K (16%; +58 K) in 18 lowest reported temperatures of growth, against 47 K for guessing, and by 267 K (50%; +255 K) in 8 of decomposition, or 126 K (24%; +37 K) with graphite, against 86 K. Temperatures outside 50 to 650 °C count as those ends, and without graphite 9 of the 15 precursors didn't decompose below 650 °C. Most of the processes that grew the metal burn the ligands of Ru, Rh or Ir, and none confirms the model's growth from a chloride, or of a silicide or an aluminide.", "The model also missed our pass mark on published processes for Co, Cu, Ni, Pt, W and four nitrides, with no silicide or aluminide among them. They were listed beforehand, but the model was then changed after runs on closely related cycles, and a few weren't calculated. In rev-vdW-DF2 it grew the metal in 13 of 15 that did (7 if every adsorbate crowds every other, and 4 in RPBE), though two of those were only a Cu precursor's own decomposition. The count stayed at 13 until more of nitrogen's steps were added, which made it 14, but that came after these results had been seen, so the gain is no test. It grew the metal in just 2 of 12 more that had been set aside as poorer tests. It grew a conducting nitride in 2 of 10 that did, and only from 450 °C. Of 28 that gave an oxide, another nitride or nothing, it wrongly grew the conductor in 11 (4 with that crowding), and nothing in 14. With O₂ or O₃ as the only co-reactant, all 12 processes of Co, Cu, Ni and W really gave oxides, but it gave the metal in 7. It was off by a mean 122 K (23% of the absolute temperature; +89 K with its sign) in 11 lowest reported temperatures of growth, most of all on the nitrides, against 79 K for guessing their median. In 11 temperatures of decomposition, many only bounds and none on Cu or Ni, it was off by 264 K (51%; +264 K), or 135 K (26%; +84 K) with graphite, against 66 K. Those figures count as 650 °C the 2 that didn't grow below that, and the 7 that didn't decompose (1 with graphite).", "Against the tabulated enthalpies of 26 whole reactions of 12 precursors (halides, carbonyls and RuO₄), for each molecule of precursor, the mean absolute error was 1.57 eV (47% of the mean size) in rev-vdW-DF2, 1.59 (47%) in r²SCAN+rVV10, 1.94 (57%) in optB88-vdW and 1.76 (52%) in RPBE. Every one was too far uphill in every method, so the methods' spread doesn't show this error. VASP repeated three of them in all but RPBE, and was a further 0.05 to 0.36 eV uphill (2% to 13% of the error). In rev-vdW-DF2, 93 differences between them of over 0.3 eV (5.1 on average) were 15% off, and 95% had the right sign. So rev-vdW-DF2 missed our pass mark (0.5 eV and 15%). For 3 that burn two precursors' ligands, the mean absolute error was 5.53 eV (8.9% of the mean size) in rev-vdW-DF2, 4.46 (7.1%) in r²SCAN+rVV10, 5.67 (9.1%) in optB88-vdW and 4.88 (7.8%) in RPBE. So rev-vdW-DF2 missed our pass mark (the same).", "Against 15 barriers of small molecules on Ru, Rh, Ir and NiAl, derived from measurements (three are those of functionals that match molecular beams, one of them RPBE), the mean absolute error was 0.41 eV (46% of the mean size) in rev-vdW-DF2, 0.50 (55%) in r²SCAN+rVV10, 0.35 (39%) in optB88-vdW and 0.16 (18%) in RPBE. On average rev-vdW-DF2 put the 7 from the gas 0.56 eV (77%) too low, the 5 splittings on the surface 0.29 eV (31%) too low and the 3 recombinations 0.28 eV (22%) too high. In rev-vdW-DF2, 29 differences between them of over 0.2 eV (0.87 on average) were 58% off, and 86% had the right sign. So rev-vdW-DF2 missed our pass mark (0.2 eV and 25%, with differences under 50% off and 85% right in sign). RPBE met it. Trends between faces are barely tested. No measured case had a halogen, a precursor or a large ligand, or was on Mo or a silicide.", "Against 9 binding energies of H, O and small molecules on Ru, Rh and Ir, derived from measurements, the mean absolute error was 0.33 eV (29% of the mean size) in rev-vdW-DF2, 0.49 (43%) in r²SCAN+rVV10, 0.33 (29%) in optB88-vdW and 0.29 (25%) in RPBE. In rev-vdW-DF2, all of them were too strong. RPBE's error is mostly that of NH₃ and two alkanes, which it binds too weakly or not at all. In rev-vdW-DF2, 7 differences between them of over 0.2 eV (0.61 on average) were 25% off, and 100% had the right sign. So rev-vdW-DF2 missed our pass mark (0.2 eV and 25%, with differences under 50% off and 85% right in sign). Trends between faces are barely tested. No measured case had a halogen, a precursor or a large ligand, or was on Mo or a compound."], "this_network": {"fragments": 101, "steps": {"with a saddle": 135, "with no saddle on their lowest proposed path": 1, "with an estimated top": 4, "dropped, since a fragment of theirs falls apart by itself": 2}, "layers": 17}, "how_steps_are_given": "Each functional's list is the reaction energy and the barrier (electronic, in eV), and log10 of the rate constant per second at 200, 300 and 400 °C. All are for the bare face, and count from reactants that lie apart, so crowding changes them. A rate is the constant times each reactant's coverage, and a landing's is for one site at its dose's pressure. The bonds and the prefactor are rev-vdW-DF2's, and the prefactor goes with the electronic barrier at 300 °C. The lists of fastest steps rank only scissions, chosen transfers and desorption, and not additions or most other reverse steps, which may be faster.", "cycle": {"simulation": "rev-vdW-DF2's at 600 °C", "outcome": "self-limited growth, with solid SiO2 favoured", "its last cycle's balance for each Co atom, to two figures, without traces but with side reactions, which an endless supply of gas can make huge": "Co(acac)3(g) + 32000 SiH2Cl2(g) → CoSi2(s) + 0.25 CH3CCH(g) + 32000 SiCl2(g) + 4.1 C2H2(g) + 6 CO(g) + 32000 H2(g) + 4 HCl(g)", "route": "One closed route along that cycle's net flows, for one unit of CoSi2. Others run beside it, so its net reaction needn't be the balance.", "net": {"reaction": "Co(acac)3(g) + 13/2 SiH2Cl2(g) → CoSi2(s) + 9/2 SiCl2(g) + 9/2 C2H2(g) + 6 CO(g) + 21/2 H2(g) + 4 HCl(g)", "electronic energy, and free energy at 200, 300 and 400 °C with each gas at 1 bar, in eV": {"rev-vdW-DF2": [28.46, 10.77, 7.63, 4.47], "r²SCAN+rVV10": [32.41, 14.71, 11.57, 8.42], "optB88-vdW": [28.51, 10.81, 7.67, 4.52], "RPBE": [25.21, 7.52, 4.38, 1.22]}, "agreement": "The functionals agree on the sign at 300 °C, where they differ by up to 7.19 eV, or 92% of its mean size.", "by_other_methods": {"about": "Enthalpy at 298 K, partly from measurement. The gases and the solid's free atoms are in each method, in Gaussians, with rev-vdW-DF2's vibrations. The atoms condense by their elements' measured enthalpies of sublimation (CRC Handbook, 2000), and a compound forms from its elements in rev-vdW-DF2. It has no spin–orbit coupling, whose lowering of a heavy atom would put deposition further downhill. No rate or simulation uses it. Against the tabulated enthalpies of 12 reductions of gaseous halides and oxides by H₂, the mean absolute error was 0.46 eV (20% of the mean size) in ωB97M-V, 0.55 (23%) in ωB97M(2) and 0.35 (15%) in CCSD(T). So ωB97M-V missed our pass mark (0.5 eV and 15%). On the 26 reactions by which the slabs' methods were checked, the mean absolute error was 0.72 eV (21% of the mean size) in ωB97M-V, 0.85 (25%) in ωB97M(2) and 0.32 (9.4%) in CCSD(T). On the 3 that burn ligands, the mean absolute error was 1.68 eV (2.7% of the mean size) in ωB97M-V, 1.68 (2.7%) in ωB97M(2) and 0.32 (2.1%) in CCSD(T) (on the 1 that gave a value). No scored case had Rh or Ir. The double hybrid ωB97M(2) can break down on Ni and Co complexes: it gives 4.0 eV for Ni(CO)4 → Ni + 4 CO, over twice CCSD(T)'s 1.9. No scored case had Co.", "enthalpy_at_25_°C_eV": {"ωB97M-V": 24.39, "ωB97M(2)": 25.14}}}, "doses": [{"dose": "Co(acac)3", "sum": "Co(acac)3(g) → Co* + 3 CO(g) + 21/2 H2(g) + 6 C2* + 3 O*", "steps": [{"step": "Co(acac)3(g) → Co(acac)3*", "rev-vdW-DF2": [-1.95, 0.0, 3.6, 3.6, 3.6], "r²SCAN+rVV10": [-2.53, 0.0, 3.6, 3.6, 3.6], "optB88-vdW": [-2.01, 0.0, 3.6, 3.6, 3.6], "RPBE": [1.55, 1.55, -22.6, -19.7, -17.7]}, {"step": "Co(acac)3* → Co(acac)2* + acac*", "note": "Its top is the highest of several saddles.", "rev-vdW-DF2": [-2.16, 0.74, 6.7, 8.0, 9.0], "r²SCAN+rVV10": [-2.03, 0.64, 7.8, 8.9, 9.7], "optB88-vdW": [-2.11, 0.67, 7.5, 8.7, 9.6], "RPBE": [-1.95, 0.45, 9.8, 10.6, 11.2], "bonds_at_the_saddle": "Co–O 3.01 Å", "log10_prefactor": 14.6}, {"step": "Co(acac)2* → Co(acac)* + acac*", "rev-vdW-DF2": [-1.63, 0.94, 3.5, 5.3, 6.5], "r²SCAN+rVV10": [-1.48, 0.51, 8.1, 9.1, 9.7], "optB88-vdW": [-1.41, 0.9, 4.0, 5.6, 6.8], "RPBE": [-1.59, 0.23, 11.1, 11.5, 11.8], "bonds_at_the_saddle": "Co–O 2.28 Å", "log10_prefactor": 13.6}, {"step": "Co(acac)* → Co(CH3C(O)CC(CH3)O)* + H*", "note": "Its top is the highest of several saddles.", "rev-vdW-DF2": [-0.03, 0.65, 6.7, 7.8, 8.6], "r²SCAN+rVV10": [-0.09, 0.73, 5.8, 7.1, 8.0], "optB88-vdW": [0.02, 0.7, 6.1, 7.4, 8.2], "RPBE": [-0.14, 0.53, 8.0, 8.9, 9.6], "bonds_at_the_saddle": "C–H 1.11 Å", "log10_prefactor": 13.5}, {"step": "Co(CH3C(O)CC(CH3)O)* → Co* + CH3C(O)CC(CH3)O*", "rev-vdW-DF2": [-0.48, 0.37, 8.7, 9.4, 9.9], "r²SCAN+rVV10": [-0.53, 0.36, 8.7, 9.4, 9.9], "optB88-vdW": [-0.57, 0.3, 9.3, 9.9, 10.3], "RPBE": [0.15, 10.9, 11.2, 11.5], "bonds_at_the_saddle": "Co–C 2.70 Å", "log10_prefactor": 12.6}, {"step": "acac* → CH3C(O)CC(CH3)O* + H*", "times": "2", "rev-vdW-DF2": [0.21, 0.66, 8.1, 9.1, 9.8], "r²SCAN+rVV10": [0.15, 0.7, 7.6, 8.6, 9.4], "optB88-vdW": [0.2, 0.67, 7.9, 8.9, 9.7], "RPBE": [0.23, 0.73, 7.3, 8.4, 9.2], "bonds_at_the_saddle": "C–H 1.88 Å", "log10_prefactor": 14.8}, {"step": "CH3C(O)CC(CH3)O* → CH3CCC(CH3)O* + O*", "times": "3", "rev-vdW-DF2": [-0.99, 0.58, 7.4, 8.4, 9.2], "r²SCAN+rVV10": [-1.04, 0.54, 7.8, 8.8, 9.5], "optB88-vdW": [-1.01, 0.68, 6.2, 7.5, 8.4], "RPBE": [-1.11, 0.47, 8.6, 9.4, 10.0], "bonds_at_the_saddle": "C–O 1.72 Å", "log10_prefactor": 13.5}, {"step": "CH3CCC(CH3)O* → CH3CCCCH3* + O*", "times": "3", "rev-vdW-DF2": [-0.79, 0.74, 4.8, 6.1, 7.0], "r²SCAN+rVV10": [-0.84, 0.65, 5.8, 6.9, 7.6], "optB88-vdW": [-0.82, 0.85, 3.7, 5.2, 6.2], "RPBE": [-0.79, 1.11, 0.9, 2.8, 4.2], "bonds_at_the_saddle": "C–O 1.54 Å", "log10_prefactor": 12.6}, {"step": "CH3CCCCH3* → CH3CCCCH2* + H*", "times": "3", "rev-vdW-DF2": [0.08, 0.54, 7.4, 8.2, 8.7], "r²SCAN+rVV10": [-0.12, 0.38, 9.2, 9.6, 10.0], "optB88-vdW": [0.07, 0.65, 6.2, 7.2, 7.9], "RPBE": [0.29, 0.95, 3.1, 4.6, 5.7], "bonds_at_the_saddle": "C–H 1.56 Å", "log10_prefactor": 12.9}, {"step": "CH3CCCCH2* → CH2CCCCH2* + H*", "times": "3", "rev-vdW-DF2": [0.37, 0.73, 6.2, 7.3, 8.0], "r²SCAN+rVV10": [0.3, 0.74, 6.0, 7.2, 8.0], "optB88-vdW": [0.51, 0.88, 4.5, 5.9, 6.9], "RPBE": [0.69, 1.02, 3.0, 4.7, 5.9], "bonds_at_the_saddle": "C–H 1.72 Å", "log10_prefactor": 13.6}, {"step": "CH2CCCCH2* → CH2CCCCH* + H*", "times": "3", "rev-vdW-DF2": [0.18, 0.6, 7.4, 8.4, 9.0], "r²SCAN+rVV10": [0.01, 0.55, 8.0, 8.8, 9.4], "optB88-vdW": [0.26, 0.67, 6.7, 7.8, 8.6], "RPBE": [0.29, 0.75, 5.9, 7.1, 8.0], "bonds_at_the_saddle": "C–H 1.73 Å", "log10_prefactor": 13.7}, {"step": "CH2CCCCH* → CH2CCC* + CH*", "times": "3", "rev-vdW-DF2": [0.23, 1.3, 0.3, 2.6, 4.3], "r²SCAN+rVV10": [0.05, 1.39, -0.7, 1.8, 3.6], "optB88-vdW": [0.2, 1.17, 1.7, 3.8, 5.3], "RPBE": [0.09, 1.16, 1.7, 3.8, 5.3], "bonds_at_the_saddle": "C–C 2.39 Å", "log10_prefactor": 14.0}, {"step": "CH2CCC* → CH2C* + C2*", "times": "3", "rev-vdW-DF2": [0.79, 1.68, -3.9, -0.9, 1.3], "r²SCAN+rVV10": [0.79, 1.7, -4.2, -1.1, 1.1], "optB88-vdW": [0.6, 1.6, -3.0, -0.2, 1.9], "RPBE": [0.72, 1.64, -3.5, -0.6, 1.5], "bonds_at_the_saddle": "C–C 2.31 Å", "log10_prefactor": 13.9}, {"step": "CH2C* → CHC* + H*", "times": "3", "rev-vdW-DF2": [0.41, 1.16, 2.1, 4.0, 5.4], "r²SCAN+rVV10": [0.14, 0.96, 4.3, 5.8, 6.9], "optB88-vdW": [0.56, 1.36, 0.0, 2.3, 3.9], "RPBE": [0.53, 1.21, 1.6, 3.6, 5.1], "bonds_at_the_saddle": "C–H 1.55 Å", "log10_prefactor": 14.3}, {"step": "CHC* → C2* + H*", "times": "3", "rev-vdW-DF2": [1.29, 0.8, 3.1, 4.6], "r²SCAN+rVV10": [0.31, 1.4, -0.4, 2.0, 3.7], "optB88-vdW": [0.41, 1.31, 0.6, 2.9, 4.5], "RPBE": [0.49, 1.3, 0.7, 2.9, 4.5], "bonds_at_the_saddle": "C–H 1.61 Å", "log10_prefactor": 14.4}, {"step": "CH* → C* + H*", "times": "3", "rev-vdW-DF2": [0.91, 1.78, -4.4, -1.2, 0.9], "r²SCAN+rVV10": [0.86, 1.88, -5.4, -2.1, 0.2], "optB88-vdW": [0.91, 1.8, -4.6, -1.4, 0.8], "RPBE": [0.96, 1.86, -5.2, -1.9, 0.4], "bonds_at_the_saddle": "C–H 1.75 Å", "log10_prefactor": 14.4}, {"step": "C* + O* → CO*", "times": "3", "rev-vdW-DF2": [0.12, 2.18, -9.8, -5.7, -2.9], "r²SCAN+rVV10": [0.36, 2.5, -13.1, -8.5, -5.3], "optB88-vdW": [0.15, 2.21, -10.1, -6.0, -3.1], "RPBE": [-0.16, 2.23, -10.2, -6.1, -3.2], "bonds_at_the_saddle": "C–O 1.78 Å", "log10_prefactor": 13.5}, {"step": "CO* → CO(g)", "times": "3", "rev-vdW-DF2": [1.72, 1.72, -1.8, 1.2, 3.3], "r²SCAN+rVV10": [1.85, 1.85, -3.2, 0.1, 2.4], "optB88-vdW": [1.71, 1.71, -1.7, 1.3, 3.4], "RPBE": [1.39, 1.39, 1.7, 4.1, 5.8], "log10_prefactor": 16.3}, {"step": "2 H* → H2*", "times": "21/2", "rev-vdW-DF2": [0.13, 0.34, 10.7, 11.4, 11.8], "r²SCAN+rVV10": [0.29, 0.49, 9.2, 10.1, 10.7], "optB88-vdW": [0.09, 0.34, 10.7, 11.4, 11.8], "RPBE": [0.07, 0.31, 11.1, 11.7, 12.1], "bonds_at_the_saddle": "H–H 1.38 Å", "log10_prefactor": 14.4}, {"step": "H2* → H2(g)", "times": "21/2", "rev-vdW-DF2": [0.39, 0.39, 11.3, 11.8, 12.2], "r²SCAN+rVV10": [0.52, 0.52, 9.9, 10.7, 11.2], "optB88-vdW": [0.36, 0.36, 11.6, 12.1, 12.4], "RPBE": [0.22, 0.22, 13.0, 13.1, 13.1], "log10_prefactor": 15.3}]}, {"dose": "SiH2Cl2", "sum": "Co* + 13/2 SiH2Cl2(g) + 6 C2* + 3 O* → CoSi2(s) + 9/2 SiCl2(g) + 9/2 C2H2(g) + 3 CO(g) + 4 HCl(g)", "steps": [{"step": "SiH2Cl2(g) → SiH2Cl2*", "times": "13/2", "rev-vdW-DF2": [0.0, 4.9, 4.9, 4.8], "r²SCAN+rVV10": [-0.48, 0.0, 4.9, 4.9, 4.8], "optB88-vdW": [-0.5, 0.0, 4.9, 4.9, 4.8], "RPBE": [0.17, 0.17, -0.5, 0.0, 0.5]}, {"step": "SiH2Cl2* → SiHCl2* + H*, with no saddle by assumption", "times": "13/2", "note": "Many starts of SiH2Cl2* fell apart as they relaxed on the learned potential PET-MAD, so the simulation lets it split and rejoin with no saddle, beside any path that has one. DFT didn't test that.", "reaction_energy_eV": {"rev-vdW-DF2": -0.88, "r²SCAN+rVV10": -1.17, "optB88-vdW": -0.73, "RPBE": -0.7}}, {"step": "SiHCl2* → SiHCl* + Cl*", "times": "2", "rev-vdW-DF2": [-0.01, 0.28, 9.8, 10.4, 10.7], "r²SCAN+rVV10": [-0.05, 0.35, 9.1, 9.8, 10.2], "optB88-vdW": [-0.01, 0.28, 9.8, 10.4, 10.7], "RPBE": [0.09, 0.4, 8.6, 9.3, 9.9], "bonds_at_the_saddle": "Si–Cl 2.73 Å", "log10_prefactor": 12.8}, {"step": "SiHCl2* → SiCl2* + H*", "times": "9/2", "rev-vdW-DF2": [0.01, 0.06, 13.0, 13.0, 13.1], "r²SCAN+rVV10": [-0.03, 0.03, 13.0, 13.1, 13.1], "optB88-vdW": [0.02, 0.09, 12.7, 12.8, 12.9], "RPBE": [0.06, 0.09, 12.6, 12.8, 12.9], "bonds_at_the_saddle": "Si–H 2.21 Å", "log10_prefactor": 13.6}, {"step": "SiCl2* → SiCl2(g)", "times": "9/2", "rev-vdW-DF2": [2.17, 2.17, -5.4, -1.6, 1.0], "r²SCAN+rVV10": [2.61, 2.61, -10.1, -5.4, -2.2], "optB88-vdW": [2.15, 2.15, -5.2, -1.4, 1.2], "RPBE": [1.51, 1.51, 1.6, 4.2, 6.0], "log10_prefactor": 17.5}, {"step": "SiHCl* → SiCl* + H*", "times": "2", "rev-vdW-DF2": [-0.46, 0.03, 13.0, 13.0, 13.0], "r²SCAN+rVV10": [-0.69, 0.0, 13.0, 13.1, 13.1], "optB88-vdW": [-0.3, 0.14, 11.8, 12.0, 12.2], "RPBE": [-0.51, 0.0, 13.0, 13.1, 13.1], "bonds_at_the_saddle": "Si–H 2.16 Å", "log10_prefactor": 13.3}, {"step": "SiCl* → Cl* + Si*", "times": "2", "rev-vdW-DF2": [0.95, 2.8, 4.5, 5.8], "r²SCAN+rVV10": [0.47, 1.23, -0.3, 2.0, 3.6], "optB88-vdW": [0.31, 0.86, 3.8, 5.4, 6.5], "RPBE": [0.6, 1.21, 0.0, 2.2, 3.8], "bonds_at_the_saddle": "Si–Cl 2.77 Å", "log10_prefactor": 12.9}, {"step": "C2* + H* → CHC*", "times": "9/2", "rev-vdW-DF2": [0.86, 4.5, 6.0, 7.1], "r²SCAN+rVV10": [-0.31, 1.09, 2.0, 4.0, 5.4], "optB88-vdW": [-0.41, 0.9, 4.0, 5.7, 6.8], "RPBE": [-0.49, 0.81, 5.0, 6.4, 7.5], "bonds_at_the_saddle": "C–H 1.61 Å", "log10_prefactor": 13.6}, {"step": "CHC* + H* → C2H2*", "times": "9/2", "rev-vdW-DF2": [-1.01, 0.82, 4.9, 6.4, 7.4], "r²SCAN+rVV10": [-0.97, 0.94, 3.6, 5.3, 6.4], "optB88-vdW": [-1.03, 0.9, 4.0, 5.6, 6.7], "RPBE": [-1.07, 0.85, 4.6, 6.1, 7.1], "bonds_at_the_saddle": "C–H 1.60 Å", "log10_prefactor": 13.6}, {"step": "C2H2* → C2H2(g)", "times": "9/2", "rev-vdW-DF2": [2.65, 2.65, -10.1, -5.3, -2.0], "r²SCAN+rVV10": [3.03, 3.03, -14.1, -8.6, -4.8], "optB88-vdW": [2.56, 2.56, -9.1, -4.5, -1.3], "RPBE": [2.01, 2.01, -3.2, 0.3, 2.8], "log10_prefactor": 18.0}, {"step": "C2* → 2 C*", "times": "3/2", "rev-vdW-DF2": [0.64, 1.59, -3.5, -0.6, 1.4], "r²SCAN+rVV10": [0.49, 1.84, -6.2, -2.8, -0.5], "optB88-vdW": [0.66, 1.55, -3.1, -0.3, 1.7], "RPBE": [0.55, 1.69, -4.5, -1.5, 0.7], "bonds_at_the_saddle": "C–C 2.17 Å", "log10_prefactor": 13.3}, {"step": "Cl* + H* → HCl*", "times": "4", "rev-vdW-DF2": [1.09, 1.17, 1.6, 3.7, 5.1], "r²SCAN+rVV10": [1.31, 1.41, -1.0, 1.5, 3.3], "optB88-vdW": [1.06, 1.15, 1.7, 3.8, 5.2], "RPBE": [0.92, 1.01, 3.2, 5.0, 6.3], "bonds_at_the_saddle": "Cl–H 1.47 Å", "log10_prefactor": 13.9}, {"step": "HCl* → HCl(g)", "times": "4", "rev-vdW-DF2": [0.28, 0.28, 11.7, 12.0, 12.2], "r²SCAN+rVV10": [0.34, 0.34, 10.9, 11.4, 11.7], "optB88-vdW": [0.31, 0.31, 11.3, 11.7, 12.0], "RPBE": [-0.08, 0.0, 13.0, 13.1, 13.1], "log10_prefactor": 14.4}, {"step": "C* + O* → CO*", "times": "3", "values": "as above"}, {"step": "CO* → CO(g)", "times": "3", "values": "as above"}, {"step": "Co* → Co(s)", "reaction_energy_eV": {"rev-vdW-DF2": 1.18, "r²SCAN+rVV10": 1.08, "optB88-vdW": 1.07, "RPBE": 1.26}}, {"step": "1/2 Co(s) + Si* → 1/2 CoSi2(s)", "times": "2", "reaction_energy_eV": {"rev-vdW-DF2": -0.68, "r²SCAN+rVV10": -0.55, "optB88-vdW": -0.61, "RPBE": -0.56}}]}]}, "competing_reactions": {"fastest_steps_of_each_reactant_and_ligand": {"Co(acac)3*": [{"step": "Co(acac)3* → Co(acac)2* + acac*", "values": "as above"}, {"step": "Co(acac)3* → Co(CH3C(O)CC(CH3)O)(acac)2* + H*", "rev-vdW-DF2": [-1.05, 0.71, 6.9, 8.0, 8.8], "r²SCAN+rVV10": [-1.36, 0.66, 7.4, 8.4, 9.2], "optB88-vdW": [-1.01, 0.81, 5.8, 7.1, 8.0], "RPBE": [-0.85, 0.96, 4.2, 5.8, 6.9], "bonds_at_the_saddle": "C–H 1.66 Å", "log10_prefactor": 14.3}, {"step": "Co(acac)3* → Co(acac)3(g)", "rev-vdW-DF2": [1.95, 1.95, 2.0, 5.7, 8.2], "r²SCAN+rVV10": [2.53, 2.53, -4.2, 0.5, 3.8], "optB88-vdW": [2.01, 2.01, 1.4, 5.2, 7.8], "RPBE": [-1.55, 0.0, 13.0, 13.1, 13.1], "log10_prefactor": 22.8}], "SiH2Cl2*": [{"step": "SiH2Cl2* → SiHCl2* + H*", "rev-vdW-DF2": [-0.88, 0.0, 13.0, 12.9, 12.8], "r²SCAN+rVV10": [-1.17, 0.0, 13.0, 13.1, 13.1], "optB88-vdW": [-0.73, 0.0, 12.6, 12.6, 12.5], "RPBE": [-0.7, 0.01, 12.3, 12.2, 12.2], "bonds_at_the_saddle": "Si–H 1.56 Å", "log10_prefactor": 12.9}, {"step": "SiH2Cl2* → SiH2Cl2(g)", "rev-vdW-DF2": [12.0, 12.6, 13.0], "r²SCAN+rVV10": [0.48, 0.48, 11.5, 12.2, 12.6], "optB88-vdW": [0.5, 0.5, 11.2, 11.9, 12.4], "RPBE": [-0.17, 0.0, 13.0, 13.1, 13.1], "log10_prefactor": 16.4}, {"step": "SiH2Cl2* → SiH2Cl* + Cl*", "rev-vdW-DF2": [-0.94, 7.6, 8.4, 8.9], "r²SCAN+rVV10": [-1.22, 0.45, 7.4, 8.2, 8.8], "optB88-vdW": [-0.8, 0.48, 7.1, 7.9, 8.5], "RPBE": [-0.64, 0.73, 4.4, 5.7, 6.7], "bonds_at_the_saddle": "Cl–Si 2.20 Å", "log10_prefactor": 12.1}], "acac*": [{"step": "acac* → CH3C(O)CC(CH3)O* + H*", "values": "as above"}, {"step": "acac* → CH3C(CH)O* + CH3CO*", "rev-vdW-DF2": [-0.03, 0.61, 7.5, 8.6, 9.4], "r²SCAN+rVV10": [-0.15, 0.64, 7.2, 8.3, 9.1], "optB88-vdW": [-0.02, 0.61, 7.6, 8.6, 9.4], "RPBE": [-0.21, 0.52, 8.5, 9.4, 10.1], "bonds_at_the_saddle": "C–C 2.16 Å", "log10_prefactor": 14.0}, {"step": "acac* → CH3CCHC(CH3)O* + O*", "rev-vdW-DF2": [-1.22, 0.56, 7.6, 8.5, 9.2], "r²SCAN+rVV10": [-1.37, 0.56, 7.5, 8.5, 9.2], "optB88-vdW": [-1.24, 0.59, 7.2, 8.2, 8.9], "RPBE": [-1.21, 0.67, 6.4, 7.5, 8.4], "bonds_at_the_saddle": "C–O 1.78 Å", "log10_prefactor": 13.4}]}, "the_precursor_alone": {"about": "One dose and purge of the precursor on the clean face at 400 °C, in rev-vdW-DF2's simulation.", "gases_given_off_less_taken_up_per_nm2": {"H2(g)": 4.2, "Co(acac)3(g)": -0.63, "CH3CCH(g)": 0.18, "C2H2(g)": 0.028}, "left_on_each_nm2": {"Si*": 7.4, "Co*": 3.8, "O*": 3.8, "CH2CCC*": 0.91, "CH2CCCCH*": 0.75, "C2*": 0.74}, "one_of_its_routes": "Co(acac)3(g) → Co* + 3 CH2CCCCH* + 6 H2(g) + 6 O*", "steps": [{"step": "Co(acac)3(g) → Co(acac)3*", "values": "as above"}, {"step": "Co(acac)3* → Co(acac)2* + acac*", "values": "as above"}, {"step": "Co(acac)2* → Co(acac)* + acac*", "values": "as above"}, {"step": "Co(acac)* → Co(CH3C(O)CC(CH3)O)* + H*", "values": "as above"}, {"step": "Co(CH3C(O)CC(CH3)O)* → Co* + CH3C(O)CC(CH3)O*", "values": "as above"}, {"step": "acac* → CH3C(O)CC(CH3)O* + H*", "times": "2", "values": "as above"}, {"step": "CH3C(O)CC(CH3)O* → CH3CCC(CH3)O* + O*", "times": "3", "values": "as above"}, {"step": "CH3CCC(CH3)O* → CH3CCCCH3* + O*", "times": "3", "values": "as above"}, {"step": "CH3CCCCH3* → CH3CCCCH2* + H*", "times": "3", "values": "as above"}, {"step": "CH3CCCCH2* → CH2CCCCH2* + H*", "times": "3", "values": "as above"}, {"step": "CH2CCCCH2* → CH2CCCCH* + H*", "times": "3", "values": "as above"}, {"step": "2 H* → H2*", "times": "6", "values": "as above"}, {"step": "H2* → H2(g)", "times": "6", "values": "as above"}]}, "by_thermodynamics": {"about": "Each reactant's most favourable overall reaction by itself or with the film, whatever its rate, among the calculated solids and this network's gases, by rev-vdW-DF2's free energy at 300 °C.", "Co(acac)3": {"reaction": "19 CoSi2(s) + Co(acac)3(g) → 20 CoSi(s) + 3 SiO2(s) + 15 SiC(s) + 21/2 H2(g)", "electronic energy, and free energy at 200, 300 and 400 °C with each gas at 1 bar, in eV": {"rev-vdW-DF2": [-18.34, -24.27, -25.04, -25.79], "r²SCAN+rVV10": [-18.77, -24.7, -25.47, -26.23], "optB88-vdW": [-19.28, -25.2, -25.98, -26.73], "RPBE": [-12.82, -18.75, -19.52, -20.28]}, "agreement": "The functionals agree on the sign at 300 °C, where they differ by up to 6.46 eV, or 27% of its mean size."}, "SiH2Cl2": {"reaction": "SiH2Cl2(g) → 1/2 Si(s) + 1/2 SiCl4(g) + H2(g)", "electronic energy, and free energy at 200, 300 and 400 °C with each gas at 1 bar, in eV": {"rev-vdW-DF2": [-0.11, -0.29, -0.31, -0.35], "r²SCAN+rVV10": [-0.09, -0.27, -0.3, -0.33], "optB88-vdW": [-0.08, -0.26, -0.29, -0.32], "RPBE": [0.05, -0.13, -0.16, -0.19]}, "agreement": "The functionals agree on the sign at 300 °C, where they differ by up to 0.15 eV, or 57% of its mean size."}}, "decomposition_in_the_gas": {"method": "Single points in Gaussian bases in our DFT code, on PBE0-D3(BJ) structures, for the single steps that a search with the learned potential OrbMol-v2 found likeliest. Saddles have transition-state theory's rates, and bonds that break without one a ceiling, from rejoining at every collision. The rates are for 10 Pa of the vapour in 100 Pa of N2, and are forward ones alone, so less is lost where the products rejoin. Surfaces, chains and routes of several steps aren't counted, and can be far faster. Against 5 measured rates of silanes' and aluminium alkyls' eliminations at high pressure, the rates were off by a mean factor of 18.1 in ωB97M-V, 19.8 in PBE0-D3(BJ) and 86.0 in r²SCAN-D4. As free-energy barriers, in ωB97M-V, 8 differences between them of over 0.2 eV (0.68 on average) were 29% off, and 100% had the right sign. So ωB97M-V missed our pass mark (tenfold, with differences under 50% off and 85% right in sign). No transition metal's rate was checked, nor the slowing at low pressure. These rates aren't in the simulation.", "Co(acac)3": {"fastest_at_400_°C": "Co(acac)3 → Co(acac)2 + acac", "doubts": ["Some of these results are doubtful; see the notes after them."], "log10 of a ceiling on the calculated channels' forward rate per second at 200, 300 and 400 °C": {"ωB97M-V": [3.7, 6.5, 6.8], "PBE0-D3(BJ)": [6.1, 6.8, 6.8], "r²SCAN-D4": [-4.1, 0.7, 4.1], "ωB97M(2)": [-4.9, 0.1, 3.5]}, "notes_on_the_results": {"doubts": ["The fastest channel, Co(acac)3 → Co(acac)2 + acac, needs a change of spin, so its real rate may be lower by many powers of ten."]}}, "SiH2Cl2": {"fastest_at_400_°C": "SiH2Cl2 → SiHCl + HCl", "log10 of the calculated channels' forward rate per second at 200, 300 and 400 °C": {"ωB97M-V": [-18.9, -13.3, -9.4], "PBE0-D3(BJ)": [-17.4, -12.1, -8.4], "r²SCAN-D4": [-18.2, -12.7, -8.9], "ωB97M(2)": [-19.7, -14.0, -10.0], "CCSD(T)": [-19.3, -13.6, -9.7]}}}}, "simulated_growth": {"about": "Simulated every 25 °C. Growth is the metal's atoms a nm² in the last cycle, and counts from 0.15. It's unlimited, as in chemical vapour deposition, if it's over 30 or if a dose of the precursor by itself still deposits over a quarter as much after 200 to 1,900 s of it, on the shared steps, which lack any traps or routes that this cycle's add. That deposit may then still be changing, by tenfold or more. What one reactant deposits otherwise is named at about that share, and etching is a net loss of the metal. Such rates assume an endless supply of gas. Self-limited growth needn't be saturated, since the cycle may clear the residues that stop a reactant by itself. A window is where growth is self-limited, the metal's share of the deposit is within 9 at.% of the film's, the precursor doesn't go on depositing with its residues, and no foreign solid is named. One is named only if it's favoured at the end of every dose (in unlimited growth, of the precursor's), among the elements and the incomplete set of compounds, nearly all binary, that were calculated. The face also has to hold over one atom a nm² of each of its foreign elements, even if only in whole ligands, so a solid may be favoured within a window too. Of several, the one that gains most for each of its atoms is named, though another may be more stable. All four functionals put every checked deposition from a halide, a carbonyl or RuO4 too far uphill, by about half of its enthalpy's mean size, so a lack of growth, or etching, may be false even where they agree.", "doubt": "The precursor's carbon has no sink in the model's main runs, so any that stays shuts the face, and limits the growth by assumption. A lack of deposition by the precursor alone, or a window's upper end, is therefore no sign that it's stable. In the other limit, if its carbon can also become graphite with no barrier, which may be too easy, the precursor alone still stops up to 650 °C in rev-vdW-DF2. Other residues, or fragments that don't reach bare C, can still shut the face, so that is no sign of stability either. Near or below the simulated amounts of O* and SiCl*, DFT's layers rebuild the face or react, so their saturation is unsure, and a real face may go on reacting.", "rev-vdW-DF2": {"outcomes": {"50 to 375 °C": "no growth of CoSi2, with solid C favoured", "400 to 575 °C": "no growth of CoSi2, with solid SiO2 favoured", "600 to 625 °C": "self-limited growth, with solid SiO2 favoured", "650 °C": "self-limited growth"}, "°C": [100, 150, 200, 250, 300, 350, 400], "Co in a cycle": [0.0097, 0.0081, 0, 0, 0, 0.0075, 0.006], "Si in a cycle": [0.019, 0.016, 0, 0, 0.0077, 0.015, 0.012], "Co from the precursor alone, with no sink for its carbon": [0, 0, 0, 0, 0, 0, 0], "Co from the precursor alone, if its residues can form solids, and its carbon graphite, with no barrier": [0, 0, 0, 0, 0, 0.021, 0], "still_changing_in_the_last_cycle": "100 to 225 and 300 to 425 °C", "C left in broken ligands by its first dose": [13, 13, 12, 9.8, 9.7, 9.4, 8.9], "at_400_°C_where_the_cycles_give_no_growth": {"left_on_each_nm2": {"Si*": 14, "O*": 9.0, "C2*": 0.26, "Co*": 0.21}, "most_limiting_step": "The face is still slowly filling with O, of which the doses remove less than they bring."}}, "r²SCAN+rVV10": {"outcomes": {"50 °C": "no growth of CoSi2, with solid SiO2 favoured", "75 to 475 °C": "no growth of CoSi2, with solid C favoured", "500 to 625 °C": "no growth of CoSi2, with solid SiO2 favoured", "650 °C": "no growth of CoSi2, with solid SiC favoured"}, "°C": [100, 150, 200, 250, 300, 350, 400], "Co in a cycle": [0, 0.012, 0, 0, 0, 0, 0], "Si in a cycle": [0, 0.024, 0, 0, 0, 0, 0.0054], "Co from the precursor alone, with no sink for its carbon": [0, 0, 0, 0, 0, 0, 0], "Co from the precursor alone, if its residues can form solids, and its carbon graphite, with no barrier": [0, 0, 0, 0, 0, 0.006, 0], "still_changing_in_the_last_cycle": "150 and 425 to 475 °C", "C left in broken ligands by its first dose": [12, 11, 10, 9.9, 9.8, 9.6, 9.2], "at_400_°C_where_the_cycles_give_no_growth": {"left_on_each_nm2": {"Si*": 10, "O*": 4.7, "SiCl*": 2.3, "CH2CCC*": 1.3}, "most_limiting_step": "The face is still slowly filling with O, of which the doses remove less than they bring."}}, "optB88-vdW": {"outcomes": {"50 to 325 °C": "no growth of CoSi2, with solid C favoured", "350 to 600 °C": "no growth of CoSi2, with solid SiO2 favoured", "625 to 650 °C": "self-limited growth, with solid SiO2 favoured"}, "°C": [100, 150, 200, 250, 300, 350, 400], "Co in a cycle": [0, 0, 0, 0, 0, 0.0096, 0], "Si in a cycle": [0, 0, 0, 0, 0.0056, 0.019, 0], "Co from the precursor alone, with no sink for its carbon": [0, 0, 0, 0, 0, 0, 0], "Co from the precursor alone, if its residues can form solids, and its carbon graphite, with no barrier": [0, 0, 0, 0, 0.0082, 0, 0], "still_changing_in_the_last_cycle": "325 to 400 °C", "C left in broken ligands by its first dose": [13, 12, 9.7, 9.4, 9.0, 8.8, 8.6], "at_400_°C_where_the_cycles_give_no_growth": {"left_on_each_nm2": {"Si*": 15, "O*": 9.9, "Co*": 0.093}, "most_limiting_step": "None was confirmed. Making Cl* + OH* → HCl* + O* ten times faster both ways raises the growth a few cycles later from 0.0017 to 0.0042, the most of 12 tried that pile up no residue, but that gain fades. Over the last 20 of 200 more cycles the mean growth is 2e-06 with that haste, and 4.7e-05 without. No other step was followed so long."}}, "RPBE": {"outcomes": {"50 to 650 °C": "no growth of CoSi2"}, "°C": [100, 150, 200, 250, 300, 350, 400], "Co in a cycle": [0, 0, 0, 0, 0, 0, 0], "Si in a cycle": [0, 0, 0, 0, 0, 0, 0], "Co from the precursor alone, with no sink for its carbon": [0, 0, 0, 0, 0, 0, "etches all within reach"], "Co from the precursor alone, if its residues can form solids, and its carbon graphite, with no barrier": [0, 0, 0, 0, 0, 0, 0], "still_changing_in_the_last_cycle": "525 to 575 and 650 °C", "C left in broken ligands by its first dose": [0, 0, 0, 0, 0, 0, 0], "at_400_°C_where_the_cycles_give_no_growth": {"left_on_each_nm2": {"Si*": 11, "Co*": 4.5}, "most_limiting_step": "Cl* + H* → HCl*, in the dose and purge of SiH2Cl2. Its barrier on the bare face is 1.01 eV. Made ten times faster both ways, it raises the growth a few cycles later from 0.00026 to 0.0024, the most of 11 tried that pile up no residue. Over the last 20 of 200 more cycles the mean growth is 0.0029 with that haste, and 0.0003 without."}}, "rev-vdW-DF2, if every adsorbate crowds every other": {"50 to 175 °C": "no growth of CoSi2, with solid C favoured", "200 to 325 °C": "no growth of CoSi2, with solid SiO2 favoured", "350 to 650 °C": "no growth of CoSi2"}, "rev-vdW-DF2, if a metal atom can join or leave the film with one halogen, as at a kink": {"50 to 375 °C": "no growth of CoSi2, with solid C favoured", "400 to 575 °C": "no growth of CoSi2, with solid SiO2 favoured", "600 to 625 °C": "self-limited growth, with solid SiO2 favoured", "650 °C": "self-limited growth"}}, "one_simulated_cycle": {"about": "Cycle 36 of rev-vdW-DF2's simulation at 600 °C, on each nm². Only the largest amounts are given.", "doses": [{"dose": "Co(acac)3", "gases_given_off_less_taken_up": {"H2(g)": 1.7, "CO(g)": 0.28, "Co(acac)3(g)": -0.17, "CH3CCH(g)": 0.042}, "left_after_its_purge": {"Si*": 15, "O*": 3.1, "C2*": 1.2, "Co*": 0.25}, "change_in_solids": {}}, {"dose": "SiH2Cl2", "gases_given_off_less_taken_up": {"SiH2Cl2(g)": -5200, "SiCl2(g)": 5200, "H2(g)": 5200, "CO(g)": 0.72, "C2H2(g)": 0.68, "HCl(g)": 0.67}, "left_after_its_purge": {"Si*": 15, "O*": 2.4, "C2*": 0.2, "Co*": 0.087}, "change_in_solids": {"CoSi2(s)": 0.16}}]}, "simulated_window_up_to_400_°C": {"rev-vdW-DF2": "none", "r²SCAN+rVV10": "none", "optB88-vdW": "none", "RPBE": "none", "agreement": "No functional has one.", "rev-vdW-DF2, if every adsorbate crowds every other": "none", "rev-vdW-DF2, if a metal atom can join or leave the film with one halogen, as at a kink": "none"}}